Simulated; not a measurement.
{"formula": "Sr5Nb4O15", "space_group": "P-3c1", "property": "relaxed structure and ground state", "method": {"name": "B3LYP", "program": "dft", "in_general": "The crystal is relaxed with density functional theory in a plane-wave PAW code, using B3LYP, a hybrid functional that was fitted to molecules, with a fifth of exact exchange, with spin. DFT starts from a learned potential's guess (PET-MAD or PET-OMat) where that lies near the starting structure, and from the starting structure too where the guess goes far. A few collinear magnetic orders are tried wherever a moment survives, and the relaxation keeps the starting symmetry unless such an order lowers it. All this is at 0 K, for perfectly ordered crystals, without zero-point energy, spin–orbit coupling, a Hubbard U or long-range dispersion forces. Here r²SCAN relaxes each crystal first and searches its magnetic orders. B3LYP then relaxes it again on a coarser k-mesh, and its energy is corrected to the usual mesh by the change that r²SCAN shows between the two. In HSE06, where we tested it, that leaves an error of about 2 meV per atom in an insulator, and up to 20 in a metal. Where both functionals give a crystal no moments and a gap of over 0.15 eV, and r²SCAN shows that the coarser mesh displaces its structure, that is corrected in the same way."}, "values": {"volume_Å3_per_atom": 13.67, "density_g_per_cm3": 5.31, "formation_energy_eV_per_atom": -3.219, "band_gap_eV": 4.72, "least_direct_gap_eV": 4.76, "magnetic_order": "none"}, "structure": {"cell": {"a": 5.706, "c": 23.268}, "sites": [["Sr", "2a", 0, 0, 0.25], ["Sr", "4d", "1/3", "2/3", 0.0272], ["Sr", "4d", "1/3", "2/3", 0.3581], ["Nb", "4c", 0, 0, 0.0922], ["Nb", "4d", "1/3", "2/3", 0.1977], ["O", "6f", 0.4555, 0, 0.25], ["O", "12g", 0.0939, 0.3275, 0.4431], ["O", "12g", 0.1182, 0.3333, 0.655]], "relaxed_in": "B3LYP", "starting_structure": "a measured one from the Crystallography Open Database", "before_relaxation": {"space_group": "P-3c1", "cell": {"a": 5.666, "c": 22.968}, "sites": [["Sr", "2a", 0, 0, 0.25], ["Sr", "4d", "1/3", "2/3", 0.0311], ["Sr", "4d", "1/3", "2/3", 0.3578], ["Nb", "4c", 0, 0, 0.0908], ["Nb", "4d", "1/3", "2/3", 0.1972], ["O", "6f", 0.4639, 0, 0.25], ["O", "12g", 0.1096, 0.3327, 0.4443], ["O", "12g", 0.1252, 0.3339, 0.6535]]}}, "measured": ["Measured at an unlisted temperature: a = 5.666 Å and c = 22.968 Å (Teneze et al., Zeitschrift für Kristallographie - New Crystal Structures 215, 11, 2000; COD 8101224). The relaxed volume is 2.7% larger. In the measured cell, the relaxed fractional coordinates put every atom within 0.09 Å of its measured place."], "notes_on_the_results": {"notes": ["Relaxed Sr₅Nb₄O₁₅: space group P-3c1, 48 atoms in the primitive cell, 13.67 Å³ per atom, 5.31 g/cm³", "Neighbours: Sr1 has 12 O (3 at 2.60, 6 at 2.77 and 3 at 3.11 Å) [SrO₁₂ cuboctahedron]. Sr2 has 6 O (3 at 2.55 and 3 at 2.61 Å) [6 more O at 3.32 to 3.41 Å]. Sr3 has 12 O (6 at 2.59 to 2.62 and 6 at 3.02 to 3.14 Å) [distorted SrO₁₂ cuboctahedron]. Nb1 has 6 O (3 at 1.86 and 3 at 2.22 Å) [NbO₆ octahedron, uneven bonds, angles 81 to 102°]. Nb2 has 6 O (3 at 1.94 and 3 at 2.06 Å) [NbO₆ octahedron, angles 87 to 96°]. O1 has 2 Nb at 2.06 Å (166° apart) and 4 Sr (1 at 2.60, 2 at 3.02 and 1 at 3.11 Å). O2 has 1 Nb at 1.86 Å and 3 Sr (1 at 2.55, 1 at 2.61 and 1 at 2.62 Å). O3 has 2 Nb at 1.94 and 2.22 Å (161° apart) and 3 Sr (1 at 2.59, 1 at 2.77 and 1 at 3.14 Å). The shortest Sr–Nb distance is 3.49 Å and Sr–Sr 3.53 Å.", "Formation energy: −3.219 eV per atom, from fcc Sr (space group Fm-3m), bcc Nb (space group Im-3m) and O₂ molecules.", "Magnetism: no moments.", "r²SCAN had relaxed the crystal to 13.32 Å³ per atom.", "Band gap (B3LYP): 4.72 eV, indirect, from M to Γ. The least direct gap is 4.76 eV, at Γ. On this structure r²SCAN's gap is 3.39 eV, and its least direct gap is 3.44 eV."]}, "run_times": {"this_calculation": ["The learned potential PET-MAD, first guess at the structure, which DFT may not use (48 atoms): 15 s on 4 vCPUs (AMD EPYC).", "r²SCAN single point, 3 runs (48 atoms): from 10 s (9 k-points) to 2.7 min (98 k-points) on 4 vCPUs, summing to 3.3 min.", "r²SCAN single point (48 atoms, 98 k-points): 18 s on 16 vCPUs (AMD EPYC).", "r²SCAN relaxation (48 atoms, 16 k-points, 6 steps): 27 s on 4 vCPUs (Intel Xeon 6975P-C).", "B3LYP relaxation (48 atoms, 9 k-points, 8 steps): 96 s on 16 vCPUs (AMD EPYC).", "r²SCAN single point with band energies, 3 runs (48 atoms, 16 k-points): from 10 s (bands at 14 k-points) to 20 s (bands at 34 k-points) on 16 vCPUs (AMD EPYC), summing to 40 s.", "B3LYP single point (48 atoms, 16 k-points): 50 s on 16 vCPUs (AMD EPYC).", "Together these used 70 vCPU-minutes."]}}